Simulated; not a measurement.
{"formula": "Nb5Te8", "space_group": "C2/m", "property": "relaxed structure and formation energy", "method": {"name": "r²SCAN+rVV10", "program": "dft"}, "notes": ["A learned potential took the relaxation's first steps, and DFT finished it. No distortion of lower symmetry was looked for, except any that an order of spins or orbitals brings, so the crystal may be unstable against one.", "The values with spin–orbit coupling rest on a further run, with no atom moved and the spins started along c. All the others leave it out.", "The hull is built from a list of measured and predicted phases of these elements, in the same method. Most of those were relaxed by a learned potential and then loosely by DFT, which in a few left the potential's cell as it was.", "In our tests the cohesive energies of 22 transition metals missed by 0.4 eV per atom on average, and a compound carries its elements' errors in proportion.", "The states at the Fermi level are averaged over about 0.1 eV.", "A label such as Nb1 counts that element's sites, in the structure's order.", "The formation energy is relative to bcc Nb and trigonal Te.", "r²SCAN+rVV10 can give a metal moments that are too large, or that the real one lacks, and can choose the wrong order."], "caution": "Some of these results are doubtful; see the notes after them.", "values": {"formation_energy_eV_per_atom": -0.532, "energy_above_hull_meV_per_atom": 22, "cohesive_energy_eV_per_atom": 4.68, "band_gap_eV": 0.0, "states_at_fermi_level_per_eV_per_atom": 0.34, "unenhanced_sommerfeld_coefficient_mJ_per_K2_per_mol_of_atoms": 0.79, "density_g_per_cm3": 7.31, "volume_Å3_per_atom": 25.96, "magnetic_order": "ferromagnetic", "kind_of_order_is_decided_in_this_method": false, "net_moment_μB_per_formula_unit": 1.64, "formation_energy_with_spin_orbit_eV_per_atom": -0.527, "band_gap_with_spin_orbit_eV": 0.0, "states_at_fermi_level_with_spin_orbit_per_eV_per_atom": 0.34, "dimensions_of_bonding": 3, "is_polar": false, "nearest_neighbours_Å": {"Nb–Te": 2.73}, "neighbours": {"Nb1": "6 Te (4 at 2.82 and 2 at 2.84 Å) and 2 Nb at 3.41 Å [NbTe₆ octahedron, angles 85 to 95°]", "Nb2": "6 Te (2 at 2.74, 2 at 2.83 and 2 at 2.98 Å) and 3 Nb (1 at 2.95 and 2 at 3.20 Å) [NbTe₆ octahedron, angles 73 to 115°]", "Nb3": "6 Te at 2.73 to 2.94 Å and 3 Nb (2 at 3.20 and 1 at 3.41 Å) [NbTe₆ octahedron, angles 79 to 109°]", "Te1": "4 Nb (1 at 2.84, 1 at 2.94 and 2 at 2.98 Å)", "Te2": "3 Nb (1 at 2.73 and 2 at 2.74 Å)", "Te3": "4 Nb at 2.76 to 2.93 Å"}, "lowest_mixture_of_other_formulas": [{"formula": "Nb3Te4", "space_group": "P6_3/m", "share_of_atoms": 0.538, "formation_energy_eV_per_atom": -0.561, "structure_is_from": "the Materials Project"}, {"formula": "NbTe2", "space_group": "C2/m", "share_of_atoms": 0.462, "formation_energy_eV_per_atom": -0.547, "structure_is_from": "the Materials Project"}], "energy_above_that_mixture_meV_per_atom": 22}, "structure": {"cell": {"a": 13.298, "b": 7.754, "c": 9.219, "beta": 134.77}, "sites": [["Nb", "2a", 0, 0, 0], ["Nb", "4h", 0, 0.3096, 0.5], ["Nb", "4i", 0.2872, 0, 0.0667], ["Te", "4i", 0.013, 0, 0.3213], ["Te", "4i", 0.4239, 0, 0.6602], ["Te", "8j", 0.2067, 0.2595, 0.1728]], "relaxed_in": "r²SCAN+rVV10", "before_relaxation": {"source": "a guess, made by putting other elements into another crystal's structure, and relaxing or resizing it with learned potentials", "space_group": "C2/m", "cell": {"a": 13.136, "b": 7.868, "c": 9.291, "beta": 134.46}, "sites": [["Nb", "2a", 0, 0, 0], ["Nb", "4h", 0, 0.3109, 0.5], ["Nb", "4i", 0.2794, 0, 0.0622], ["Te", "4i", 0.0176, 0, 0.3213], ["Te", "4i", 0.4274, 0, 0.6614], ["Te", "8j", 0.2052, 0.2617, 0.1697]]}}, "notes_on_the_results": {"notes": ["Through its 6 Te, Nb1 shares faces with 2 Nb, and corners with 12 Nb (Nb–Te–Nb 122 to 126°). Through its 6 Te, Nb2 shares edges with 6 Nb, and corners with 4 Nb (Nb–Te–Nb 122 to 126°). Through its 6 Te, Nb3 shares a face with 1 Nb, edges with 6 Nb, and corners with 2 Nb (Nb–Te–Nb 124°).", "Another structure of this formula, one built by analogy with a form of Nb₅S₈, in space group P312, lies 3 meV per atom below the crystal, which counts as a tie, and has nearly the same volume.", "The relaxed crystal is itself among the listed phases, one built by analogy with a form of V₅Te₈.", "The magnetic order is undecided, since the lowest states are too close to rank with confidence."], "on_the_method": {"known_error": "On compounds with a large volume per atom in our tests, it missed measured formation enthalpies by 0.06 eV per atom and volumes by 1.7% on average. Its competing phases and elements may have used any of our builds. Put on one zero, their energies agreed within 0.13 meV per atom in nine of ten, but about one magnetic run in fifty ended in another state."}}, "run_times": {"relaxation_and_ground_state": ["The learned potential PET-MAD, first guess at the structure, which DFT may not use (13 atoms): 15 s on 4 vCPUs (AMD EPYC).", "r²SCAN+rVV10 single point (13 atoms, 3×3×3 k-mesh, spin-polarised): 22 s on 4 vCPUs (AMD EPYC).", "r²SCAN+rVV10 single point, 12 runs: from 9 s (13 atoms, 96 k-points, light settings) to 2.6 min (52 atoms, 64 k-points, spin-polarised) on 16 vCPUs (AMD EPYC), summing to 8.9 min.", "r²SCAN+rVV10 relaxation (13 atoms, 108 k-points, spin-polarised, 6 steps): 31 s on 16 vCPUs (AMD EPYC).", "r²SCAN+rVV10 single point with band energies (13 atoms, 256 k-points, bands at 213 k-points, spin-polarised): 33 s on 16 vCPUs (AMD EPYC).", "r²SCAN+rVV10 single point with density of states (13 atoms, 4×4×4 k-mesh, 8×8×8 k-mesh for the density of states, spin-polarised): 22 s on 16 vCPUs (AMD EPYC).", "r²SCAN+rVV10+SOC single point with density of states (13 atoms, 4×4×4 k-mesh, 8×8×8 k-mesh for the density of states): 96 s on 16 vCPUs (AMD EPYC).", "Together these used 3.2 vCPU-hours."]}}